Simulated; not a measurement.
{"formula": "MgWO4", "space_group": "P2/c", "property": "the electronic and static permittivities, Born charges and optical vibrations at Γ", "method": {"name": "the dielectric response, starting from the crystal as relaxed in BLYP", "program": "our DFT code", "run_in": "BLYP", "as_run": ["Our DFT code calculated the response to a field and the vibrations at Γ by perturbation theory in BLYP, for the relaxed crystal."], "by_quantity": ["birefringence: BLYP, of the electrons alone, at long wavelengths; in size", "refractive index: BLYP, of the electrons alone, at long wavelengths"], "in_general": "Perturbation theory gives the electronic permittivity and, except in most magnets, the Born charges. Where it can't take the ground state's functional, another stands in. Harmonic vibrations give the ions' part. Against measurements, r²SCAN's electronic permittivity was typically 5% off (HSE06's 2%), at worst 31% high or 66% low, and the top frequency 3%. Across 120 crystals, r²SCAN's static permittivity was typically 4% off below 20, and 21% above. Our DFT code gives the electrons' response and force constants. A repeat uses VASP. Our own scripts take slopes where runs give only forces or Berry phases, impose symmetry and sum rules, find the modes, and apply Gonze and Lee's formulas."}, "notes": ["Our DFT code calculated the response to a field and the vibrations at Γ by perturbation theory in BLYP, for the relaxed crystal."], "values": {"electronic_permittivity": 4.29, "static_permittivity": 15.3, "refractive_index": 2.071, "birefringence": 0.235, "lowest_optical_vibration_at_Γ_in_cm⁻¹": 85, "highest_vibration_at_Γ_without_the_longitudinal_shift_in_cm⁻¹": 866, "highest_vibration_at_Γ_with_the_longitudinal_shift_in_cm⁻¹": 866}, "structure": {"cell": {"a": 4.762, "b": 5.814, "c": 5.014, "beta": 90.63}, "sites": [["Mg", "2e", 0, 0.1724, 0.25], ["W", "2f", 0.5, 0.6816, 0.25], ["O", "4g", 0.243, 0.1259, 0.6003], ["O", "4g", 0.2855, 0.3909, 0.0626]], "relaxed_in": "BLYP", "starting_structure": "a measured one from the Crystallography Open Database"}, "notes_on_the_results": {"notes": ["Electronic permittivity ε∞, with the ions held: 4.12 along b, and from 3.88 to 4.86 in the plane of a and c, with a mean of 4.29. Well below the gap and above the vibrations, the mean gives a refractive index of 2.071, and the birefringence is 0.235.", "Born charges in e, as means over directions: Mg +2.70 (principal values +2.40, +2.54 and +3.17), W +5.56 (principal values +4.24, +5.27 and +7.17), O1 −1.97 (principal values −3.65, −1.26 and −0.99), O2 −2.16 (principal values −3.67, −1.87 and −0.95).", "Static permittivity, with the ions free and the cell held: 12.7 along b, and from 12.5 to 20.7 in the plane of a and c, with a mean of 15.3. Of the 11.0 that the ions add to the mean, 2.36 comes from the vibration at 237 cm⁻¹ (kinetic energy 81% O and 15% W), 1.42 from that at 264 cm⁻¹ (79% Mg and 19% O) and 1.23 from that at 234 cm⁻¹ (88% Mg). The lowest vibration that adds 0.1 or more is at 180 cm⁻¹ (70% O and 21% Mg), and adds 1.16. The polar vibrations' mean frequency, weighted by what each adds and taken over inverse squares, is 266 cm⁻¹.", "Optical vibrations at Γ, without the longitudinal shift, run from 85 to 866 cm⁻¹, and number 33. The lowest one's kinetic energy is 88% W, and the highest one's 96% O. With the field that a long polar wave brings, the polar vibrations reach 865 cm⁻¹ at most, so the highest frequency is still the 866 of one that isn't polar."]}, "run_times": {"this_calculation": ["Our DFT code, BLYP DFPT Γ-point phonons, permittivity and Born charges with their ground state (12 atoms, 72 k-points, 288-point k-mesh for the field's response in a reduced basis): 61 s on 16 vCPUs (Intel Xeon)."]}}